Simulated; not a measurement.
{"material": "amorphous C₄₁Si₃₀H₂₀N₉ at 2.098 g/cm³", "nominal_atomic_percent": {"C": 41.0, "H": 20.0, "N": 9.0, "Si": 30.0}, "how_its_cells_were_made": "Learned potentials (NEPs) cooled 6 melts of about 117 atoms (starting temperature 3600 to 4000 K) at 7.8 to 34 K/ps, at the stated density. Of several coolings of each, the amorphous one of lowest energy was annealed by the learned potential PET-MAD. The amorphous ones were 4 from NEP89 and 2 from the NEP fitted to PBEsol. VASP, in r²SCAN+rVV10 without spin, then relaxed each glass's atoms at 0 K. Springs hindered gas molecules from forming while it was hot. The density is an input. So fast a quench leaves far more dangling bonds than a real film has, and the composition may really crystallise or unmix.", "cell": "Number 4 of 6. One cell's values scatter about the glass's.", "atoms_in_the_cell": {"C": 48, "H": 24, "N": 10, "Si": 35}, "structure": {"method": "A learned potential's quench, last relaxed in r²SCAN+rVV10 by our DFT code.", "cubic_cell_side_angstrom": 11.091, "positions_angstrom": {"C": [[6.54, 0.87, 0.81], [10.05, 1.44, 5.92], [1.57, 9.84, 5.33], [7.68, 6.36, 8.82], [7.93, 10.12, 4.7], [10.82, 2.5, 8.25], [10.42, 2.63, 5.3], [5.52, 3.14, 3.06], [5.27, 9.36, 2.11], [5.18, 9.27, 3.62], [2.42, 5.56, 4.34], [5.42, 7.59, 8.75], [8.33, 1.39, 3.32], [4.36, 4.48, 10.71], [10.68, 3.3, 2.2], [3.55, 0.45, 6.82], [1.68, 6.67, 5.18], [10.1, 10.77, 3.86], [7.49, 4.44, 1.35], [10.34, 3.4, 0.73], [5.42, 3.41, 10.79], [9.38, 5.96, 10.58], [8.96, 9.92, 8.03], [7.43, 2.07, 5.85], [3.56, 1.18, 1.49], [10.82, 8.03, 10.32], [2.3, 7.14, 8.35], [10.59, 1.63, 9.15], [2.55, 4.12, 4.69], [10.97, 0.49, 6.53], [8.63, 0.99, 5.76], [8.24, 6.85, 10.11], [8.74, 0.24, 4.32], [5.21, 0.63, 3.68], [4.07, 8.46, 6.08], [3.31, 2.71, 7.71], [4.96, 10.12, 9.83], [8.02, 9.8, 9.34], [2.53, 3.09, 3.73], [4.2, 5.5, 6.61], [6.21, 10.5, 7.23], [5.52, 4.66, 3.38], [10.6, 6.55, 10.64], [4.18, 1.58, 7.25], [1.11, 10.21, 8.55], [5.05, 10.42, 4.34], [3.77, 10.38, 9.96], [6.38, 6.49, 8.41]], "H": [[9.91, 10.03, 3.07], [0.05, 3.92, 0.19], [0.7, 6.81, 4.68], [5.04, 5.2, 2.54], [2.84, 8.36, 3.51], [4.49, 8.76, 1.64], [10.79, 0.44, 3.44], [2.45, 6.39, 9.13], [4.57, 5.38, 0.23], [7.41, 6.81, 10.83], [6.23, 8.97, 1.73], [2.21, 5.69, 3.27], [6.81, 5.1, 0.78], [8.72, 8.84, 0.77], [3.91, 1.88, 0.7], [2.34, 2.31, 8.04], [0.38, 5.99, 10.98], [1.86, 10.55, 4.53], [4.22, 4.85, 9.69], [3.38, 4.12, 11.06], [0.24, 8.5, 0.08], [5.01, 7.54, 9.76], [3.75, 3.21, 8.59], [7.8, 9.3, 3.99]], "N": [[9.44, 4.53, 6.83], [1.2, 4.67, 7.08], [8.43, 4.14, 4.03], [6.19, 3.57, 7.97], [7.69, 6.76, 3.47], [7.18, 5.29, 6.11], [11.01, 7.55, 7.47], [9.05, 0.78, 0.21], [7.11, 1.58, 9.04], [8.65, 7.33, 6.25]], "Si": [[8.11, 0.9, 1.62], [4.73, 10.22, 6.18], [3.99, 2.02, 3.18], [2.1, 11.02, 9.93], [10.91, 3.67, 6.77], [10.83, 10.01, 5.38], [8.22, 3.84, 5.71], [10.54, 1.63, 11.06], [0.85, 8.31, 8.77], [6.21, 2.99, 1.27], [9.55, 2.93, 3.62], [3.97, 7.29, 7.5], [5.28, 7.81, 4.78], [6.23, 1.75, 7.45], [7.58, 0.45, 10.23], [4.41, 5.64, 4.66], [1.19, 6.43, 6.99], [9.72, 8.53, 6.81], [10.5, 11.0, 8.2], [8.94, 8.56, 10.41], [7.85, 10.51, 6.48], [1.76, 1.19, 0.72], [2.86, 4.17, 6.6], [5.87, 5.08, 7.28], [8.5, 5.9, 7.22], [8.77, 4.25, 0.01], [6.59, 1.87, 4.07], [5.12, 0.13, 1.77], [7.4, 6.94, 5.09], [1.35, 2.97, 2.33], [6.23, 9.4, 8.72], [1.75, 10.98, 6.82], [6.76, 3.23, 9.56], [7.39, 5.17, 3.08], [2.56, 8.34, 4.97]]}}, "density": {"method": "It's an input.", "g_per_cm3": 2.1}, "pressure": {"method": "The static pressure at that density, in r²SCAN+rVV10 by our DFT code.", "known_error": "It was within 1.5 GPa of VASP's in 19 films. It depends on the quench, and isn't a prediction of a deposited film's stress.", "gpa": -2.5}, "thermal_conductivity": {"method": "Calculated by the harmonic theory of Allen and Feldman, in r²SCAN+rVV10 without spin, by our plane-wave PAW DFT code. That relaxed the cell's atoms again at its volume, to 0.003 eV/Å, and found its force constants by perturbation theory, at 500 eV and the k-point (¼, ¼, ¼). They were interpolated to 4×4×4 wavevectors. The long-ranged forces of the Born charges are left out in this cell, where the filled and empty levels at that k-point, which may be a defect's, lie within 0.5 eV, and the levels there are smeared by 0.05 eV. A mode's diffusivity sums its couplings to the others by the heat flux, and we gave that sum's delta function a Gaussian's standard deviation of 1.8 meV, which is four spacings of the lower half of the modes. The modes have Bose–Einstein statistics, and the structure is frozen at every temperature. Anharmonicity, the long free paths of sound waves, any electrons' heat and a film's interfaces are left out.", "known_error": "It failed its check, and can read far too low. For 17 films of silicon nitride, silicon and carbon at room temperature, it gave a median 0.7 of the measured value, and 0.4 to 1.0 for eight in ten. It told them apart no better than one constant does. Hydrogenated silicon came out at a third of the measured value, and a bulk diamond-like carbon at under a tenth. Three carbon films read 0.8 to 1.5 at room temperature, and 0.4 to 0.9 at 100 K.", "cautions": ["Some of these results are doubtful; see the notes after them."], "at_300_k_w_per_m_k": 0.81, "along_x_y_and_z_at_300_k_w_per_m_k": [0.876, 0.874, 0.679], "by_temperature_w_per_m_k": {"100 K": 0.358, "150 K": 0.538, "200 K": 0.663, "250 K": 0.75, "300 K": 0.81, "400 K": 0.884, "500 K": 0.925, "600 K": 0.95}, "notes_on_the_results": {"cautions": ["In this cell, halving or doubling the Gaussian changes the value at 100 K by 13%."]}}, "run_times": ["r²SCAN+rVV10 relaxation, perturbation theory and Allen–Feldman sums in our DFT code (117 atoms): 597 s on 16 vCPUs (AMD EPYC)."]}